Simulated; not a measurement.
{"formula": "Na5Li3Cl8", "space_group": "R-3m", "property": "refractive index and optical absorption", "method": {"name": "r²SCAN by independent particles, moved to HSE06's gap, without excitons, local fields, phonons or spin–orbit coupling", "program": "dft", "known_error": "In our tests on 54 crystals with direct gaps over 1.2 eV, it missed the refractive index measured below the gap by 3% on average, while Abbe numbers were about a quarter too high, and absorption near the edge was often only half the measured."}, "notes": ["The onsets rest on HSE06's gap, which is too narrow in such halides, and leave out excitons, which lower a real edge and so take back part of that error. In our tests on five, that gap lay from 1.5 eV under the measured edge of absorption to 0.3 above it.", "The remaining notes are on the crystal's structure and ground state.", "The gap of a halide in r²SCAN is typically 25 to 35% too narrow, by our tests."], "structure": {"cell": {"a": 7.674, "c": 18.889}, "sites": [["Na", "3a", 0, 0, 0], ["Na", "3b", 0, 0, 0.5], ["Na", "9d", 0.5, 0, 0.5], ["Li", "9e", 0.5, 0, 0], ["Cl", "6c", 0, 0, 0.2562], ["Cl", "18h", 0.1621, 0.8379, 0.5879]], "relaxed_in": "r²SCAN", "starting_structure": "a calculated one from the Alexandria database"}, "values": {"refractive_index_at_long_wavelengths": 1.63, "electronic_permittivity": 2.64, "refractive_index_at_589_nm": 1.64, "birefringence_at_long_wavelengths": 0.0, "birefringence_at_589_nm": 0.0, "abbe_number": 50, "onset_of_direct_absorption_at_1_per_μm_eV": 6.86, "onset_above_band_gap_eV": 0.01, "onset_of_direct_absorption_at_10_per_μm_eV": 7.43, "direct_absorption_at_589_nm_per_μm": 0, "efficiency_of_an_ideal_solar_cell_0.5_μm_thick_by_direct_absorption_percent": 0.0}, "ground_state": {"method": "r²SCAN", "program": "dft", "energy_above_hull_meV_per_atom": 17, "magnetic_order": "none"}, "notes_on_the_results": {"notes": ["Every transition is moved up by 0.56 eV, which makes the least direct gap 6.85 eV, as in HSE06. That is also its band gap.", "The transition across r²SCAN's least direct gap, at Γ, is allowed: its Kane energy 2|p|²/m is 9.90 eV, as a mean over polarisations (9.7 across c and 10 along c). That is summed over the 3 transitions within about 0.03 eV of the lowest.", "The polarisations' onsets lie close together: their spread, from where one reaches 1 per μm to where all do, is 0.01 eV.", "Up to 14 eV, the mean ε₂, smoothed by 0.1 eV, has peaks of 6.3 at 10.2 eV and 6.4 at 11.9 eV."]}, "run_times": {"this_property": ["HSE06 single point with band energies (16 atoms, 16 k-points, bands at 2 k-points): 11 s on 16 vCPUs (Intel Xeon).", "r²SCAN single point with independent-particle optics (16 atoms, 4×4×4 k-mesh, 122 bands, k·p interpolation between the k-points): 68 s on 4 vCPUs (Intel Xeon).", "r²SCAN single point with independent-particle optics (16 atoms, 4×4×4 k-mesh, 1 k-point for the optics, 41 empty bands): 16 s on 4 vCPUs (Intel Xeon).", "Together these used 8.5 vCPU-minutes."]}}